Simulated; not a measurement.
{"formula": "Y2CoRuGa", "space_group": "Imm2", "property": "electric field gradients and quadrupole couplings", "method": {"name": "r²SCAN", "program": "dft", "known_error": "In our tests on 74 crystals, none a known magnet or with a U, 83 quadrupole couplings lay typically 10% from the measured ones, but small ones can be far off, and in four salts with nearly degenerate d orbitals Fe's Mössbauer splittings were mostly 1.6 to 3 times too large."}, "notes": ["The gradients are for atoms at rest. Vzz is the tensor's principal value of largest size. A coupling is the size of eQVzz/h, for the isotope's tabulated quadrupole moment Q (Stone, IAEA, INDC(NDS)-0833, 2021).", "The gradients are those of the magnetic state, whose order, uneven filling of the orbitals or slight distortion can give a site a gradient or an asymmetry that the structure's symmetry forbids. Where it makes a site's atoms differ, the largest is given. An NQR line leaves out the hyperfine field of that order, which would split it.", "The remaining notes are on the crystal's structure and ground state.", "r²SCAN puts the magnetic metals Cr, Fe and Co too low in energy beside many of their compounds, so one that has been made can seem unstable, most of all where that element is among its competing phases.", "r²SCAN can give a metal moments that are too large, or that the real one lacks, and can choose the wrong order."], "caution": "Some of these results are doubtful; see the notes after them.", "structure": {"cell": {"a": 4.235, "b": 8.664, "c": 5.304}, "sites": [["Y", "4d", 0, 0.3027, 0], ["Co", "2a", 0, 0, 0.2533], ["Ru", "2a", 0, 0, 0.7138], ["Ga", "2b", 0, 0.5, 0.5002]], "relaxed_in": "r²SCAN", "starting_structure": "a calculated one from the Open Quantum Materials Database"}, "values": {"sites": {"Y": {"Vzz_1e21_V_per_m2": -7.29, "asymmetry": 0.95}, "Co": {"Vzz_1e21_V_per_m2": -1.9, "asymmetry": 0.31, "isotope": "59Co", "quadrupole_coupling_size_MHz": 19.3, "highest_NQR_line_MHz": 4.09}, "Ru": {"Vzz_1e21_V_per_m2": 8.28, "asymmetry": 0.67, "isotope": "101Ru", "quadrupole_coupling_size_MHz": 92.1, "highest_NQR_line_MHz": 25.7}, "Ga": {"Vzz_1e21_V_per_m2": 9.2, "asymmetry": 0.59, "Vzz_axis": "along b", "isotope": "69Ga", "quadrupole_coupling_size_MHz": 38.0, "highest_NQR_line_MHz": 20.1}}}, "ground_state": {"method": "r²SCAN", "program": "dft", "energy_above_hull_meV_per_atom": 50, "magnetic_order": "ferromagnetic"}, "notes_on_the_results": {"notes": ["By Löwdin's projections, Ga's p orbital along the axis of Vzz holds 0.82 electrons, and the two across it 0.89 each on average. These counts move charge from anions to cations, so they compare only between sites with like neighbours, and to about 0.03 electron. In our tests an imbalance of under 0.2 electron followed the gradient poorly.", "At Y, Co and Ru, a coarser mesh of k-points may change the gradient by up to a quarter, or by 0.04 × 10²¹ V/m² where it is small.", "Where the asymmetry is near 1, Vzz's sign and axis say little."]}, "run_times": {"this_property": ["r²SCAN single point with electric field gradients, 2 runs (5 atoms, spin-polarised): 86 s (1,920 k-points) and 2.1 min (4,000 k-points) on 16 vCPUs (AMD EPYC).", "r²SCAN single point (5 atoms, 960 k-points, spin-polarised): 2.2 min on 4 vCPUs (AMD EPYC).", "Together these used 65 vCPU-minutes."]}}